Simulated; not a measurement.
{"formula": "K3Na3CuBr8", "space_group": "C2/m", "property": "relaxed structure and formation energy", "method": {"name": "r²SCAN+rVV10", "program": "dft"}, "notes": ["A learned potential took the relaxation's first steps, and DFT finished it. No distortion of lower symmetry was looked for, except any that an order of spins or orbitals brings, so the crystal may be unstable against one.", "The hull is built from a list of measured and predicted phases of these elements, in the same method. Most of those were relaxed by a learned potential and then loosely by DFT, which in a few left the potential's cell as it was.", "In our tests the cohesive energies of 22 transition metals missed by 0.4 eV per atom on average, and a compound carries its elements' errors in proportion.", "A label such as K1 counts that element's sites, in the structure's order.", "The formation energy is relative to bcc K, bcc Na, fcc Cu and solid Br₂.", "Our list of phases has no other structure of this formula, so none was compared.", "Its gap is called direct or indirect in the zone of the magnetic cell, which is twice as large as the crystal's primitive cell and folds its bands.", "Without a U, the gap in r²SCAN+rVV10 of a compound with moments on an open d shell can be several times too narrow.", "r²SCAN+rVV10 can choose the wrong magnetic order, or give one to a crystal that really has none."], "values": {"formation_energy_eV_per_atom": -1.545, "energy_above_hull_meV_per_atom": 52, "cohesive_energy_eV_per_atom": 3.02, "band_gap_eV": 0.43, "gap_is_direct": true, "least_direct_gap_eV": 0.43, "density_g_per_cm3": 3.21, "volume_Å3_per_atom": 30.64, "magnetic_order": "antiferromagnetic", "kind_of_order_is_decided_in_this_method": true, "net_moment_μB_per_formula_unit": 0.0, "dimensions_of_bonding": 3, "is_polar": false, "nearest_neighbours_Å": {"Cu–Br": 2.44, "Na–Br": 2.93, "K–Br": 3.18}, "neighbours": {"K1 and K2": "6 Br at 3.18 to 3.25 Å [KBr₆ octahedron, angles 71 to 109°]", "Na1 and Na2": "6 Br at 2.93 to 3.02 Å [NaBr₆ octahedron, angles 75 to 105°]", "Cu": "6 Br (2 at 2.44 and 4 at 2.76 Å, the nearest two 180° apart) [CuBr₆ octahedron, uneven bonds]", "Br1": "1 Cu at 2.44 Å, 2 Na at 3.02 Å and 2 K at 3.25 Å", "Br2": "3 Na (1 at 2.93 and 2 at 2.95 Å) and 3 K (1 at 3.18 and 2 at 3.21 Å)", "Br3": "1 Cu at 2.76 Å, 2 Na at 2.94 and 2.97 Å and 2 K at 3.20 and 3.21 Å"}, "lowest_mixture_of_other_formulas": [{"formula": "NaBr", "space_group": "Fm-3m", "share_of_atoms": 0.4, "formation_energy_eV_per_atom": -1.8, "structure_is_from": "the Materials Project"}, {"formula": "KCuBr3", "space_group": "P2_1/c", "share_of_atoms": 0.333, "formation_energy_eV_per_atom": -1.048, "structure_is_by_analogy": true}, {"formula": "KBr", "space_group": "Fm-3m", "share_of_atoms": 0.267, "formation_energy_eV_per_atom": -1.979, "structure_is_from": "the Materials Project"}], "energy_above_that_mixture_meV_per_atom": 52}, "structure": {"cell": {"a": 14.567, "b": 8.513, "c": 8.865, "beta": 123.27}, "sites": [["K", "2a", 0, 0, 0], ["K", "4e", 0.25, 0.25, 0], ["Na", "2d", 0, 0.5, 0.5], ["Na", "4f", 0.25, 0.25, 0.5], ["Cu", "2c", 0, 0, 0.5], ["Br", "4i", 0.2006, 0, 0.6868], ["Br", "4i", 0.2594, 0, 0.2785], ["Br", "8j", 0.0092, 0.2337, 0.2926]], "relaxed_in": "r²SCAN+rVV10", "before_relaxation": {"source": "a calculated one from the Alexandria database", "space_group": "R-3m", "cell": {"a": 8.685, "c": 22.631}, "sites": [["K", "9d", 0.5, 0, 0.5], ["Na", "9e", 0.5, 0, 0], ["Cu", "3a", 0, 0, 0], ["Br", "6c", 0, 0, 0.2592], ["Br", "18h", 0.1477, 0.8523, 0.066]]}}, "notes_on_the_results": {"notes": ["The crystal's relaxation began in space group R-3m with 15 atoms in the primitive cell, and didn't keep that symmetry.", "Through its 6 Br, each Na shares edges with 4 Na and 2 Cu. Through its 6 Br, Cu shares edges with 6 Na. That count leaves out K.", "Against the structure on which the magnetic orders were first compared, the lowest one's relaxation shifts atoms by up to 0.19 Å."], "on_the_method": {"known_error": "On compounds with a large volume per atom in our tests, it missed measured formation enthalpies by 0.06 eV per atom and volumes by 1.7% on average. Its competing phases and elements may have used any of our builds. Put on one zero, their energies agreed within 0.13 meV per atom in nine of ten, but about one magnetic run in fifty ended in another state."}}, "run_times": {"relaxation_and_ground_state": ["The learned potential PET-MAD, first guess at the structure, which DFT may not use (15 atoms): 14 s on 4 vCPUs (AMD EPYC).", "r²SCAN+rVV10 single point, 3 runs (15 atoms): from 13 s (4×4×4 k-mesh, light settings) to 20 s (25 k-points, spin-polarised) on 4 vCPUs (Intel Xeon), summing to 52 s.", "r²SCAN+rVV10 single point, 14 runs (spin-polarised): from 9 s (15 atoms, 4×4×4 k-mesh, light settings) to 3.1 min (60 atoms, 64 k-points) on 16 vCPUs (Intel Xeon), summing to 12 min.", "r²SCAN+rVV10 relaxation, 5 runs (spin-polarised): from 17 s (15 atoms, 108 k-points, 5 steps) to 4.1 min (60 atoms, 24 k-points, 7 steps) on 16 vCPUs (Intel Xeon), summing to 8.2 min.", "r²SCAN+rVV10 single point with band energies, 2 runs (30 atoms, 128 k-points, spin-polarised): 2.1 min (bands at 64 k-points) and 2.5 min (bands at 30 k-points) on 16 vCPUs (Intel Xeon).", "Together these used 6.7 vCPU-hours."]}}